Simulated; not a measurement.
{"formula": "VRuIr6", "space_group": "P4/mmm", "property": "optical response and colour of a metal", "method": {"name": "r²SCAN", "program": "dft", "known_error": "In our tests on 21 metals, its reflectance near 633 nm missed the measured one by 4 percentage points in the median, but by 19 to 28 in copper, TiN and AuAl₂, and in an earlier test by 38 in VN."}, "notes": ["The spectrum is that of independent particles, without local fields or spin–orbit coupling. The free electrons' damping isn't calculated, but taken as 0.1 eV. The transitions between bands are smeared by 0.1 eV, and their lifetimes, which would smooth peaks and dips, are left out.", "A reflectance is a flat surface's at normal incidence, and the colour is that of its mirror reflection in daylight. They and ε are means over polarisations. The film is free-standing and has that mean ε, and the sunlight is AM1.5G. The sphere is far smaller than the wavelength, and a value for a range is a mean over photon energy.", "The lowest plasmon is taken as the first energy at which ε₁ rises through zero with an ε₂ under 2, or under 5 if that zero is sharp."], "values": {"unscreened_plasma_energy_of_free_electrons_eV": 6.43, "least_unscreened_plasma_energy_over_polarisations_eV": 6.32, "polarisation_of_plasmon_and_onset": "none, as they are those of the mean ε", "lowest_plasmon_eV": null, "interband_onset_eV": null, "reflectance_percent": {"450 nm": 71, "550 nm": 70, "633 nm": 69, "650 nm": 69}, "permittivity_at_633_nm": {"ε1": -10, "ε2": 44}, "interband_ε2": {"0.5 eV": 181, "0.75 eV": 105, "1 eV": 66, "1.25 eV": 51, "1.5 eV": 47, "2 eV": 43, "3 eV": 26, "5 eV": 8.7}, "plasmonic_quality_−ε1/ε2_at_633_nm": 0.24, "colour_CIELAB": {"L*": 87, "a*": 0, "b*": -1, "C*": 1}, "sunlight_absorbed_by_an_opaque_piece_percent": 26, "daylight_through_a_10_nm_film_percent": 8, "width_of_hyperbolic_range_eV": 0.0, "absorption_of_a_small_sphere_in_water_um2_per_um3": {"400 to 700 nm": 6.7, "700 to 1350 nm": 2.5}, "mean_interband_ε2_from_800_to_2500_nm": 81}, "structure": {"cell": {"a": 5.402, "c": 3.82}, "sites": [["V", "1a", 0, 0, 0], ["Ru", "1c", 0.5, 0.5, 0], ["Ir", "2f", 0, 0.5, 0], ["Ir", "4k", 0.2489, 0.2489, 0.5]], "relaxed_in": "r²SCAN", "starting_structure": "a calculated one from the Alexandria database"}, "ground_state": {"method": "r²SCAN", "program": "dft", "energy_above_hull_meV_per_atom": 46, "magnetic_order": "none"}, "notes_on_the_results": {"notes": ["The free electrons' plasma energy is 6.43 eV (6.5 across c and 6.3 along c). The mean ε₁ first rises through zero at 8.83 eV, but with an ε₂ of 3.2 that is too damped to count as a plasmon. With such a loss a zero counts only if its width is under a fifth of its energy, and this one's width is 2.25 eV. The mean ε has no plasmon up to 24 eV.", "The mean ε₂ of the transitions between bands is already over 1 at 0.3 eV, the lowest energy that is looked at, so no onset is given.", "The absorption of a small sphere of it in water has no strong, clear peak between 0.5 and 5 eV, but rises to 38 μm² per μm³ by 5 eV. The sphere's plasmon needs ε₁ near −3.5 and a small ε₂."]}, "run_times": {"this_property": ["r²SCAN single point with independent-particle optics (8 atoms, 504 k-points, 252-point k-mesh for the optics, 145 bands, k·p interpolation between the k-points): 93 s on 4 vCPUs (AMD EPYC)."]}}